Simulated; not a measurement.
{"formula": "Rb5LiO2Te", "space_group": "P4/mmm", "property": "band gap", "method": {"name": "HSE06, without phonons or spin–orbit coupling, but for the values that name the coupling", "program": "dft", "known_error": "In our tests on 150 semiconductors to which it gave 1 to 4 eV, HSE06 missed the measured gap by 0.3 eV on average, and was up to about 1 eV too narrow in ionic ones."}, "notes": ["The change that spin–orbit coupling makes to the gap is from HSE06 made self-consistent with it."], "structure": {"cell": {"a": 5.541, "c": 9.422}, "sites": [["Rb", "1a", 0, 0, 0], ["Rb", "4i", 0, 0.5, 0.2624], ["Li", "1b", 0, 0, 0.5], ["O", "2g", 0, 0, 0.3127], ["Te", "1c", 0.5, 0.5, 0]], "relaxed_in": "r²SCAN+rVV10", "starting_structure": "a calculated one from the Alexandria database"}, "values": {"band_gap_eV": 1.95, "gap_type": "direct", "valence_top_at": "Γ", "conduction_bottom_at": "Γ", "least_direct_gap_eV": 1.95, "band_gap_with_spin_orbit_eV": 1.95, "gap_type_with_spin_orbit": "indirect, but nearly direct", "least_direct_gap_with_spin_orbit_eV": 1.96}, "ground_state": {"method": "r²SCAN+rVV10", "program": "dft", "energy_above_hull_meV_per_atom": 41, "band_gap_eV": 1.02, "band_gap_with_spin_orbit_eV": 1.02, "magnetic_order": "none"}, "notes_on_the_results": {"notes": ["The valence bands are as high at Z, to within 0.01 eV."]}, "run_times": {"this_property": ["HSE06 single point with band energies (9 atoms, 75 k-points, bands at 3 k-points): 11 s on 16 vCPUs (AMD EPYC).", "HSE06 single point (9 atoms, 18 k-points): 4 s on 16 vCPUs (AMD EPYC).", "HSE06+SOC single point (9 atoms, 18 k-points): 13 s on 16 vCPUs (AMD EPYC).", "Together these used 7.5 vCPU-minutes."]}}